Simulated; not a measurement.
{"formula": "ZrSnTe", "space_group": "P4/nmm", "property": "optical response and colour of a metal", "method": {"name": "r²SCAN", "program": "dft", "known_error": "In our tests on 21 metals, its reflectance near 633 nm missed the measured one by 4 percentage points in the median, but by 19 to 28 in copper, TiN and AuAl₂, and in an earlier test by 38 in VN."}, "notes": ["The spectrum is that of independent particles, without local fields or spin–orbit coupling. The free electrons' damping isn't calculated, but taken as 0.1 eV. The transitions between bands are smeared by 0.1 eV, and their lifetimes, which would smooth peaks and dips, are left out.", "A reflectance is a flat surface's at normal incidence, and the colour is that of its mirror reflection in daylight. They and ε are means over polarisations. The film is free-standing and has that mean ε, and the sunlight is AM1.5G. The sphere is far smaller than the wavelength, and a value for a range is a mean over photon energy. The dip is the lowest clear local minimum from 390 to 750 nm, and its place is only rough.", "The lowest plasmon is taken as the first energy at which ε₁ rises through zero with an ε₂ under 2, or under 5 if that zero is sharp. The strongest peak of energy loss can lie far higher. Over 8 eV ε₁ often grazes zero, so the plasmon can be many eV wide, and another zero could have counted. Its energy hasn't been tested against measurement."], "values": {"unscreened_plasma_energy_of_free_electrons_eV": 2.29, "least_unscreened_plasma_energy_over_polarisations_eV": 0.81, "polarisation_of_plasmon_and_onset": "across c", "lowest_plasmon_eV": 17.27, "interband_onset_eV": null, "reflectance_percent": {"450 nm": 48, "550 nm": 48, "633 nm": 48, "650 nm": 48}, "permittivity_at_633_nm": {"ε1": 14, "ε2": 19}, "dip_in_reflectance": {"wavelength_nm": 500, "reflectance_percent": 46}, "interband_ε2": {"0.5 eV": 5.7, "0.75 eV": 4.4, "1 eV": 7.8, "1.25 eV": 14, "1.5 eV": 20, "2 eV": 19, "3 eV": 19, "5 eV": 13}, "colour_CIELAB": {"L*": 75, "a*": 1, "b*": 0, "C*": 1}, "sunlight_absorbed_by_an_opaque_piece_percent": 52, "daylight_through_a_10_nm_film_percent": 22, "width_of_hyperbolic_range_eV": 0.41, "absorption_of_a_small_sphere_in_water_um2_per_um3": {"400 to 700 nm": 9.3, "700 to 1350 nm": 3.2}, "mean_interband_ε2_from_800_to_2500_nm": 10}, "structure": {"origin_choice": 2, "cell": {"a": 4.095, "c": 8.786}, "sites": [["Zr", "2c", 0.25, 0.25, 0.2635], ["Sn", "2a", 0.75, 0.25, 0], ["Te", "2c", 0.25, 0.25, 0.6198]], "relaxed_in": "r²SCAN", "starting_structure": "a calculated one from the Materials Project"}, "ground_state": {"method": "r²SCAN", "program": "dft", "energy_above_hull_meV_per_atom": 0, "magnetic_order": "none"}, "notes_on_the_results": {"notes": ["The free electrons' plasma energy is 2.29 eV (2.7 across c and 0.8 along c). The plasmon is given for light polarised across c, where the crystal conducts best. That polarisation's ε₁ first rises through zero at 0.77 eV, but with an ε₂ of 5.2 that is too damped to count as a plasmon. The lowest zero that is sharp, or has little loss, is the plasmon at 17.27 eV.", "Up to 8 eV, the mean ε₂ of the transitions between bands has a local peak of 21 at 3.5 eV. For light polarised across c, the ε₂ of the transitions between bands is already over 1 at 0.3 eV, the lowest energy that is looked at, so no onset is given. A clear window, in which it stays under 1 just above the plasmon, is looked for only where the plasmon lies under 5 eV.", "At 633 nm, depending on the polarisation, it reflects 47% across c and 50% along c, a contrast of 3 points.", "Between 0.5 and 5 eV, a small sphere of it in water absorbs with its most prominent peak at 0.74 eV, where its cross-section for each volume is 10 μm² per μm³ and ε is −3.1 + 5.1i for the polarisation that absorbs most. By 5 eV that cross-section has risen further, to 41. The sphere's plasmon needs ε₁ near −3.5 and a small ε₂.", "From 0.31 eV to 0.72 eV the crystal is hyperbolic: ε₁ is negative for one polarisation and positive for another, and in both larger in size than ε₂. The loss matters least at 0.52 eV, where ε is −40 + 11i across c and 21 + 2.9i along c. Its lower end is set by the positive ε₁, where ε is 9.8 + 11i along c. Its upper end is set by the negative ε₁, where ε is −4.1 + 5.1i across c."]}, "run_times": {"this_property": ["r²SCAN single point with independent-particle optics (6 atoms, 384 k-points, 52 empty bands): 14 min on 4 vCPUs (AMD EPYC)."]}}